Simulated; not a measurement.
{"formula": "BaPt(PO4)2", "space_group": "C2/m", "property": "band gap under pressure", "method": {"name": "r²SCAN, from cells of slightly less and more volume with the shape and atoms relaxed, at 0 K", "program": "dft", "known_error": "In our tests of r²SCAN on nine mostly stiff crystals without moments, the gap's dE/d ln V was on average 1.0 eV from the measured one and its dE/dP 7 meV per GPa, though a soft crystal's error per GPa can be many times that."}, "notes": ["The slopes leave out spin–orbit coupling, which can change them.", "The remaining notes are on the crystal's structure and ground state.", "In our tests on compounds of Rh, Ir, Pd, Pt or Au with oxygen or a halogen, the gap in r²SCAN was typically 30 to 50% narrower than HSE06's, which may itself be too wide."], "values": {"gap_slope_with_pressure_meV_per_GPa": 23.8, "gap_slope_with_log_volume_eV": -1.55, "least_direct_gap_slope_with_log_volume_eV": -1.04, "hydrostatic_bulk_modulus_GPa": 65.1}, "structure": {"cell": {"a": 8, "b": 5.206, "c": 7.832, "beta": 95.35}, "sites": [["Ba", "2a", 0, 0, 0], ["Pt", "2c", 0, 0, 0.5], ["P", "4i", 0.3742, 0, 0.6984], ["O", "4i", 0.2476, 0, 0.5405], ["O", "4i", 0.3147, 0, 0.8761], ["O", "8j", 0.0109, 0.2572, 0.311]], "relaxed_in": "r²SCAN", "starting_structure": "a calculated one, made by putting other elements into a structure from the Materials Project or the Crystallography Open Database and relaxing it with the learned potential PET-OMat"}, "ground_state": {"method": "r²SCAN", "program": "dft", "energy_above_hull_meV_per_atom": 0, "band_gap_eV": 2.07, "band_gap_with_spin_orbit_eV": 2.15, "magnetic_order": "none"}, "notes_on_the_results": {"notes": ["With 2% less and more volume (steps of 0.02 in ln V), and the shape and atoms relaxed, the pressure changes by +1.34 and −1.27 GPa, which is a bulk modulus of 65.1 GPa. Each 1% of volume changes a by 0.53%, b by 0.07% and c by 0.36%, and the angles too.", "The r²SCAN gap changes by +31 meV when squeezed and by −31 meV when stretched, so dE/d ln V is −1.55 eV and dE/dP is 23.8 meV per GPa.", "The least direct gap changes by +20 meV when squeezed and by −22 meV when stretched, so its dE/d ln V is −1.04 eV and its dE/dP is 16.0 meV per GPa."]}, "run_times": {"this_property": ["r²SCAN relaxation in a fixed cell, 7 runs (12 atoms, 256 k-points): from 9 s (2 steps) to 25 s (5 steps) on 16 vCPUs (AMD EPYC), summing to 2.1 min.", "r²SCAN single point with band energies, 3 runs (12 atoms, 64 k-points, bands at 55 k-points): 14 to 15 s each on 4 vCPUs (AMD EPYC), summing to 44 s.", "Together these used 37 vCPU-minutes."]}}